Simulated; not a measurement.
{"formula": "Bi3Te", "space_group": "Pmmn", "property": "electric field gradients and quadrupole couplings", "method": {"name": "r²SCAN+rVV10", "program": "dft", "known_error": "In our tests on 74 crystals, 83 quadrupole couplings of various elements lay typically 10% from the measured ones, and within 25% four times in five, though small ones can be far off."}, "notes": ["The gradients are for atoms at rest. Vzz is the tensor's principal value of largest size. A coupling is the size of eQVzz/h, for the isotope's tabulated quadrupole moment Q (Stone, IAEA, INDC(NDS)-0833, 2021, and for Bi arXiv:2503.19488). A site's number counts its element's sites in the structure's order. The gradients are calculated with harder PAW data than usual, which can change the gradients at elements other than Bi by about a tenth.", "Spin–orbit coupling is left out, which can move the gradients at and beside Bi and Te. In our tests it moved some heavy elements' by next to nothing, and Bi's in Bi₂Se₃ by over half."], "caution": "Some of these results are doubtful; see the notes after them.", "values": {"sites": {"Bi1": {"Vzz_1e21_V_per_m2": -27.2, "asymmetry": 0.02, "Vzz_axis": "along b (towards a neighbouring Bi)", "isotope": "209Bi", "quadrupole_coupling_size_MHz": 277, "highest_NQR_line_MHz": 46.2}, "Bi2": {"Vzz_1e21_V_per_m2": 17.9, "asymmetry": 0.03, "Vzz_axis": "along b (towards a neighbouring Te)", "isotope": "209Bi", "quadrupole_coupling_size_MHz": 183, "highest_NQR_line_MHz": 30.5}, "Bi3": {"Vzz_1e21_V_per_m2": 11.4, "asymmetry": 0.16, "Vzz_axis": "along b (towards a neighbouring Bi)", "isotope": "209Bi", "quadrupole_coupling_size_MHz": 116, "highest_NQR_line_MHz": 19.3}, "Te": {"Vzz_1e21_V_per_m2": 0.75, "asymmetry": 0.04}}}, "structure": {"origin_choice": 2, "cell": {"a": 4.575, "b": 6.436, "c": 9.111}, "sites": [["Bi", "2a", 0.25, 0.25, 0.124], ["Bi", "2a", 0.25, 0.25, 0.6281], ["Bi", "2b", 0.25, 0.75, 0.125], ["Te", "2b", 0.25, 0.75, 0.6248]], "relaxed_in": "r²SCAN+rVV10", "starting_structure": "a calculated one from the Alexandria database"}, "ground_state": {"method": "r²SCAN+rVV10", "program": "dft", "energy_above_hull_meV_per_atom": 104, "magnetic_order": "none"}, "notes_on_the_results": {"notes": ["By Löwdin's projections, Bi1's p orbital along the axis of Vzz holds 1.06 electrons, and the two across it 0.97 each on average; Bi2's p orbital along the axis of Vzz holds 0.92 electrons, and the two across it 1.00 each on average; Bi3's p orbital along the axis of Vzz holds 1.04 electrons, and the two across it 1.09 each on average. These counts move charge from anions to cations, so they compare only between sites with like neighbours, and to about 0.03 electron. In our tests an imbalance of under 0.2 electron followed the gradient poorly.", "At Te, a coarser mesh of k-points may change the gradient by up to a quarter, or by 0.04 × 10²¹ V/m² where it is small.", "The remaining notes are on the crystal's structure and ground state.", "Spin–orbit coupling takes the ground state's density of states at the Fermi level from 0.67 to 0.48 per eV per atom. So large a change may come from a sharp peak, and is then unreliable."]}, "run_times": {"this_property": ["r²SCAN+rVV10 single point with electric field gradients, 2 runs (8 atoms, 800 eV cutoff): 43 s (700 k-points) and 62 s (1,540 k-points) on 16 vCPUs (AMD EPYC).", "r²SCAN+rVV10 single point (8 atoms, 320 k-points): 37 s on 4 vCPUs (AMD EPYC).", "Together these used 30 vCPU-minutes."]}}